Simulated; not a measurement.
{"formula": "C17H6F4I2N2O", "space_group": "P-1", "property": "electric field gradients and quadrupole couplings", "method": {"name": "r²SCAN+rVV10", "program": "dft", "known_error": "In our tests on 74 crystals, 83 quadrupole couplings of various elements lay typically 10% from the measured ones, and within 25% four times in five, though small ones can be far off."}, "notes": ["The gradients are for atoms at rest. Vzz is the tensor's principal value of largest size. A coupling is the size of eQVzz/h, for the isotope's tabulated quadrupole moment Q (Stone, IAEA, INDC(NDS)-0833, 2021). A site's number counts its element's sites in the structure's order.", "Spin–orbit coupling is left out, which can move the gradients at and beside I. In our tests it moved some heavy elements' by next to nothing, and Bi's in Bi₂Se₃ by over half.", "Our tests had no ²H, and no ¹⁴N in a molecule. Where water or a CH₃, NH₃ or NH₄ group turns, a measured coupling is an average, and can be far smaller."], "caution": "Some of these results are doubtful; see the notes after them.", "structure": {"cell": {"a": 4.947, "b": 12.34, "c": 14.075, "alpha": 108.39, "beta": 91.13, "gamma": 98.54}, "sites": [["C", "2i", 0.0323, 0.0157, 0.1764], ["C", "2i", 0.0338, 0.8401, 0.4427], ["C", "2i", 0.0367, 0.4881, 0.8335], ["C", "2i", 0.0993, 0.8002, 0.0651], ["C", "2i", 0.101, 0.6852, 0.9902], ["C", "2i", 0.1045, 0.3329, 0.0858], ["C", "2i", 0.1104, 0.7341, 0.5559], ["C", "2i", 0.1072, 0.1491, 0.9656], ["C", "2i", 0.1152, 0.3478, 0.4925], ["C", "2i", 0.1389, 0.4335, 0.1668], ["C", "2i", 0.1444, 0.039, 0.9092], ["C", "2i", 0.183, 0.8281, 0.5221], ["C", "2i", 0.1894, 0.2421, 0.6067], ["C", "2i", 0.229, 0.958, 0.2015], ["C", "2i", 0.2347, 0.5142, 0.9127], ["C", "2i", 0.2455, 0.2303, 0.0619], ["C", "2i", 0.2612, 0.3358, 0.5728], ["H", "2i", 0.0186, 0.1025, 0.2239], ["H", "2i", 0.0197, 0.4067, 0.7732], ["H", "2i", 0.2939, 0.4508, 0.2276], ["H", "2i", 0.3017, -0.0034, 0.9304], ["H", "2i", 0.3655, 0.9993, 0.2686], ["H", "2i", 0.3725, 0.4534, 0.9132], ["O", "2i", 0.4312, 0.2135, 0.1109], ["N", "2i", 0.265, 0.8507, 0.147], ["N", "2i", 0.2707, 0.6123, 0.9916], ["I", "2i", 0.3194, 0.7229, 0.6814], ["I", "2i", 0.4126, 0.222, 0.7263], ["F", "2i", 0.1094, 0.9332, 0.4145], ["F", "2i", 0.1989, 0.4378, 0.4614], ["F", "2i", 0.3979, 0.9094, 0.5658], ["F", "2i", 0.4778, 0.4165, 0.6166]], "relaxed_in": "r²SCAN+rVV10", "starting_structure": "a measured one from the Crystallography Open Database"}, "values": {"sites": {"C1": {"Vzz_1e21_V_per_m2": 2.99, "asymmetry": 0.07}, "C2": {"Vzz_1e21_V_per_m2": 3.92, "asymmetry": 0.59}, "C3": {"Vzz_1e21_V_per_m2": 3.0, "asymmetry": 0.05}, "C4": {"Vzz_1e21_V_per_m2": 3.07, "asymmetry": 0.43}, "C5": {"Vzz_1e21_V_per_m2": 2.94, "asymmetry": 0.36}, "C6": {"Vzz_1e21_V_per_m2": 2.33, "asymmetry": 0.47}, "C7": {"Vzz_1e21_V_per_m2": 1.66, "asymmetry": 0.98}, "C8": {"Vzz_1e21_V_per_m2": 2.35, "asymmetry": 0.38}, "C9": {"Vzz_1e21_V_per_m2": 3.82, "asymmetry": 0.58}, "C10": {"Vzz_1e21_V_per_m2": 4.04, "asymmetry": 0.02}, "C11": {"Vzz_1e21_V_per_m2": 4.0, "asymmetry": 0.03}, "C12": {"Vzz_1e21_V_per_m2": 3.96, "asymmetry": 0.55}, "C13": {"Vzz_1e21_V_per_m2": -1.48, "asymmetry": 0.25}, "C14": {"Vzz_1e21_V_per_m2": 3.48, "asymmetry": 0.68}, "C15": {"Vzz_1e21_V_per_m2": 3.53, "asymmetry": 0.65}, "C16": {"Vzz_1e21_V_per_m2": 4.6, "asymmetry": 0.11}, "C17": {"Vzz_1e21_V_per_m2": 4.02, "asymmetry": 0.55}, "H1": {"Vzz_1e21_V_per_m2": 2.87, "asymmetry": 0.06, "isotope": "2H", "quadrupole_coupling_size_MHz": 0.198, "highest_NQR_line_MHz": 0.151}, "H2": {"Vzz_1e21_V_per_m2": 2.88, "asymmetry": 0.06, "isotope": "2H", "quadrupole_coupling_size_MHz": 0.199, "highest_NQR_line_MHz": 0.152}, "H3": {"Vzz_1e21_V_per_m2": 2.82, "asymmetry": 0.03, "isotope": "2H", "quadrupole_coupling_size_MHz": 0.195, "highest_NQR_line_MHz": 0.148}, "H4": {"Vzz_1e21_V_per_m2": 2.81, "asymmetry": 0.02, "isotope": "2H", "quadrupole_coupling_size_MHz": 0.194, "highest_NQR_line_MHz": 0.147}, "H5": {"Vzz_1e21_V_per_m2": 2.76, "asymmetry": 0.07, "isotope": "2H", "quadrupole_coupling_size_MHz": 0.191, "highest_NQR_line_MHz": 0.146}, "H6": {"Vzz_1e21_V_per_m2": 2.66, "asymmetry": 0.07, "isotope": "2H", "quadrupole_coupling_size_MHz": 0.184, "highest_NQR_line_MHz": 0.141}, "O": {"Vzz_1e21_V_per_m2": -17.0, "asymmetry": 0.28, "isotope": "17O", "quadrupole_coupling_size_MHz": 10.5, "highest_NQR_line_MHz": 3.11}, "N1": {"Vzz_1e21_V_per_m2": -8.67, "asymmetry": 0.24, "isotope": "14N", "quadrupole_coupling_size_MHz": 4.29, "highest_NQR_line_MHz": 3.47}, "N2": {"Vzz_1e21_V_per_m2": -9.57, "asymmetry": 0.28, "isotope": "14N", "quadrupole_coupling_size_MHz": 4.73, "highest_NQR_line_MHz": 3.88}, "I1": {"Vzz_1e21_V_per_m2": 126, "asymmetry": 0.1, "Vzz_axis": "towards a neighbouring C", "isotope": "127I", "quadrupole_coupling_size_MHz": 2102, "highest_NQR_line_MHz": 629}, "I2": {"Vzz_1e21_V_per_m2": 131, "asymmetry": 0.1, "Vzz_axis": "towards a neighbouring C", "isotope": "127I", "quadrupole_coupling_size_MHz": 2185, "highest_NQR_line_MHz": 654}, "F1": {"Vzz_1e21_V_per_m2": 28.6, "asymmetry": 0.15}, "F2": {"Vzz_1e21_V_per_m2": 28.7, "asymmetry": 0.14}, "F3": {"Vzz_1e21_V_per_m2": 28.4, "asymmetry": 0.15}, "F4": {"Vzz_1e21_V_per_m2": 28.5, "asymmetry": 0.16}}}, "ground_state": {"method": "r²SCAN+rVV10", "program": "dft", "energy_above_hull_meV_per_atom": 361, "magnetic_order": "none"}, "notes_on_the_results": {"notes": ["By Löwdin's projections, I1's p orbital along the axis of Vzz holds 1.01 electrons, and the two across it 1.94 each on average; I2's p orbital along the axis of Vzz holds 0.98 electrons, and the two across it 1.93 each on average. These counts move charge from anions to cations, so they compare only between sites with like neighbours, and to about 0.03 electron. In our tests such counts followed large changes of a gradient, but not always those of about 10%.", "Where the asymmetry is near 1, Vzz's sign and axis say little.", "The remaining notes are on the crystal's structure and ground state.", "Its volume ends 7% smaller than in the measured structure from which it began. The calculation leaves out thermal and zero-point expansion.", "In our tests on crystals of molecules, so narrow a gap in r²SCAN+rVV10 was typically 25 to 40% narrower than HSE06's, which may itself be too narrow."]}, "run_times": {"this_property": ["r²SCAN+rVV10 single point with electric field gradients (64 atoms, 60 k-points): 63 s on 16 vCPUs (Intel Xeon).", "r²SCAN+rVV10 single point (64 atoms, 60 k-points): 1.8 min on 16 vCPUs (Intel Xeon).", "Together these used 46 vCPU-minutes."]}}